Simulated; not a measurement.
{"formula": "In2GeTe4", "space_group": "I-4", "property": "phonon spectrum", "method": {"name": "harmonic phonons by finite displacements in r²SCAN+rVV10", "program": "Our DFT code for the forces and phonopy 4.13 for the interpolation, with our own scripts for the force constants and sums", "known_error": "In our tests of r²SCAN, 11 of 136 crystals with a measured structure had an imaginary mode, and in 7 crystals whose lowest mode was at 20i to 73i cm⁻¹, VASP's lay within 9 cm⁻¹ of it."}, "notes": ["The force constants are from frozen waves at 4 distinct wavevectors, on a superlattice that is at least 12 Å across.", "The LO–TO splitting is from Born charges and ε∞ found by perturbation theory in our DFT code with r²SCAN.", "The optical frequencies at Γ are without the shift of the longitudinal modes.", "The zone's boundary is listed only where a wave doubles the cell.", "The dispersion's lines are in the reciprocal axes of the conventional cell, and run from Γ up to the wave that doubles the primitive cell. A point with * is interpolated, which is least sure for the lowest branches, and can make a real mode imaginary. At ζ = 0 the longitudinal modes have their shift for that direction.", "A negative frequency is an imaginary one.", "Wavevectors q are in the reciprocal axes of the conventional cell.", "The values leave out spin–orbit coupling.", "The remaining notes are on the crystal's structure and ground state.", "Without spin–orbit coupling, a narrow gap in r²SCAN+rVV10 of a compound of Sb, Te, Hg or Tl can be too wide as well as too narrow."], "caution": "Some of these results are doubtful; see the notes after them.", "values": {"has_imaginary_modes": true, "most_imaginary_frequency_cm-1": -28, "most_imaginary_at": "q = (1/2, 0, 1/2)", "highest_frequency_cm-1": 180, "optical_frequencies_at_gamma_cm-1": [23, 23, 50, 53, 53, 69, 90, 113, 127, 141, 144, 144, 156, 157, 157, 163, 163, 170], "highest_longitudinal_frequency_at_gamma_cm-1": 177, "frequencies_at_zone_boundary_cm-1": {"q = (1/2, 0, 1/2)": [-28, 3, 30, 37, 43, 46, 51, 52, 65, 92, 106, 120, 136, 141, 148, 151, 161, 164, 168, 171, 174], "q = (0, 0, 1)": [-11, -11, 38, 38, 41, 44, 44, 54, 54, 86, 115, 126, 144, 144, 151, 151, 158, 158, 169, 169, 180], "q = (1/2, 1/2, 0)": [12, 20, 23, 27, 32, 41, 48, 54, 66, 99, 110, 114, 135, 151, 153, 156, 160, 163, 165, 170, 176]}, "dispersion_cm-1": {"(ζ, 0, 0)": {"ζ = 0": [0, 0, 0, 23, 29, 50, 53, 54, 69, 90, 113, 127, 141, 144, 146, 156, 157, 161, 163, 170, 177], "ζ = 1/4*": [-23, 8, 26, 30, 35, 43, 52, 55, 67, 89, 111, 124, 138, 144, 147, 152, 160, 162, 166, 169, 177], "ζ = 5/12*": [-28, 18, 31, 32, 39, 44, 51, 56, 64, 90, 108, 121, 136, 142, 148, 153, 160, 163, 168, 169, 176], "ζ = 1/2*": [-27, 23, 29, 32, 40, 45, 50, 55, 63, 92, 107, 120, 136, 141, 148, 153, 161, 164, 169, 169, 175], "ζ = 3/4*": [-11, 19, 28, 36, 39, 41, 49, 53, 59, 90, 112, 120, 141, 144, 146, 152, 160, 163, 168, 171, 175], "ζ = 1": [-11, -11, 38, 38, 41, 44, 44, 54, 54, 86, 115, 126, 144, 144, 151, 151, 158, 158, 169, 169, 180]}, "(ζ, ζ, 0)": {"ζ = 0": [0, 0, 0, 23, 29, 50, 53, 54, 69, 90, 113, 127, 141, 144, 146, 156, 157, 161, 163, 170, 177], "ζ = 1/8*": [-10, 7, 17, 22, 34, 46, 53, 55, 68, 90, 112, 126, 139, 145, 148, 154, 157, 162, 165, 169, 176], "ζ = 1/4*": [10, 13, 20, 28, 38, 42, 49, 57, 65, 89, 112, 122, 136, 148, 151, 153, 158, 162, 167, 169, 175], "ζ = 3/8*": [15, 19, 21, 30, 34, 42, 45, 56, 65, 94, 112, 116, 135, 150, 152, 155, 159, 163, 166, 170, 175], "ζ = 1/2": [12, 20, 23, 27, 32, 41, 48, 54, 66, 99, 110, 114, 135, 151, 153, 156, 160, 163, 165, 170, 176]}, "(0, 0, ζ)": {"ζ = 0": [0, 0, 0, 23, 23, 53, 53, 54, 70, 90, 113, 127, 144, 144, 149, 156, 157, 157, 163, 163, 177], "ζ = 1/4*": [-6, -6, 18, 26, 26, 51, 51, 52, 68, 90, 114, 126, 144, 144, 149, 155, 157, 157, 164, 164, 178], "ζ = 1/2*": [-9, -9, 32, 32, 34, 47, 47, 47, 63, 89, 116, 124, 144, 144, 150, 154, 158, 158, 166, 166, 178], "ζ = 3/4*": [-10, -10, 36, 36, 42, 44, 44, 47, 58, 87, 116, 125, 144, 144, 150, 152, 158, 158, 168, 168, 179], "ζ = 1": [-11, -11, 38, 38, 41, 44, 44, 54, 54, 86, 115, 126, 144, 144, 151, 151, 158, 158, 169, 169, 180]}}, "density_of_states": {"bin_width_cm-1": 10, "percent_of_modes": [2, 4, 5, 9, 9, 6, 5, 0, 1, 3, 3, 5, 2, 4, 8, 11, 13, 7], "percent_imaginary": 4.2}, "mean_frequency_cm-1": null, "zero_point_energy_meV_per_atom": null, "vibrational_entropy_J_per_K_mol_atoms": null, "isochoric_heat_capacity_J_per_K_mol_atoms": null}, "structure": {"cell": {"a": 6.387, "c": 12.404}, "sites": [["In", "2a", 0, 0, 0], ["In", "2c", 0, 0.5, 0.25], ["Ge", "2b", 0, 0, 0.5], ["Te", "8g", 0.2203, 0.7337, 0.8598]], "relaxed_in": "r²SCAN+rVV10", "starting_structure": "a calculated one from the Open Quantum Materials Database"}, "ground_state": {"method": "r²SCAN+rVV10", "program": "our DFT code", "energy_above_hull_meV_per_atom": 111, "magnetic_order": "none"}, "notes_on_the_results": {"notes": ["There are imaginary modes at 2 of the 4 wavevectors that were calculated. The lowest calculated mode is 28i cm⁻¹ at q = (1/2, 0, 1/2). It has 74% of its kinetic energy on Te and 19% on In, and moves the atoms mostly perpendicular to c. Te moves furthest. So the crystal would distort at 0 K, unless zero-point motion prevents it. Heat can make such a structure stable, which harmonic phonons can't show.", "The sums over the modes don't count as values, since they need every mode to be real. With every imaginary mode, which is 4.2% of all, taken as a real one of the same size, the sums over the zone give a mean frequency of 99 cm⁻¹, a zero-point energy of 18.4 meV per atom, and at 298 K an entropy of 50.4 and a heat capacity of 24.3 J/(K·mol of atoms). The lowest gap in the spectrum runs from 70 to 86 cm⁻¹."]}, "run_times": {"this_property": ["Our DFT code, r²SCAN+rVV10 single point (7 atoms, 256 k-points): 28 s on 4 vCPUs (AMD EPYC).", "Our DFT code, r²SCAN+rVV10 single point, 50 runs: from 17 s (7 atoms, 256 k-points) to 51 s (14 atoms, 128 k-points) on 16 vCPUs (AMD EPYC), summing to 28 min.", "Our DFT code, r²SCAN DFPT permittivity and Born charges with their ground state (7 atoms, 5×5×5 k-mesh, further k-points of its own for the field's response): 26 s on 16 vCPUs (AMD EPYC).", "phonopy, phonon spectrum and thermal properties from given force constants (7 atoms): 2 s on 4 vCPUs (Intel Xeon).", "phonopy, phonon density of states from given force constants (7 atoms): 1 s on 4 vCPUs (Intel Xeon).", "phonopy, phonon dispersion from given force constants (7 atoms): 1 s on 4 vCPUs (Intel Xeon).", "Together these used 7.5 vCPU-hours."]}}